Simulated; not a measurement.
{"formula": "Fe3O4", "space_group": "Fd-3m", "property": "surface energy and work function", "of": {"face": "(1 1 0)", "terminations": ["FeO2, with Fe2O2 at 1.48 Å beneath it as cut", "Fe2O2, with FeO2 at 1.48 Å beneath it as cut"]}, "method": {"name": "r²SCAN on a slab", "program": "dft", "known_error": "In our r²SCAN tests on four faces of Fe and Ni, work functions were 0.25 to 1.0 eV too low, and Fe's mean surface energy matched measurement; other magnets' are untested."}, "notes": ["The slab was started in the crystal's magnetic order, and no other was tried at the face.", "The surface stress is rough: in our test on one face of a metal, it went from 0.8 to 1.9 N/m with the mesh and the thickness.", "The moments are sizes, for each element's outermost atoms, however deep those lie. Each is within a sphere whose radius is about 0.4 of its atom's shortest bond, so a change in that bond at the face changes the value by that alone.", "The cut breaks 20.3 Fe–O (1.88 to 2.05 Å) bonds per nm², for the two new faces together.", "The slab's two sides differ, so its energy and stress are their means, and any pair of numbers is in the order of the terminations.", "The slab's atoms weren't shaken in DFT, so any distortion that orders the orbitals at the face may have been missed. In our tests with a U on six faces whose ions have a choice of orbitals, shaking lowered two surface energies, by 12 and 23%.", "The slab is bare and stoichiometric. A learned potential (PET-OMat) chose its cut and starting positions, from which r²SCAN relaxed it, with its middle held. A reconstruction may have been missed, and no other thickness was tried.", "The remaining notes are on the crystal's structure and ground state.", "Without a U, r²SCAN can turn an insulating oxide or halide with moments into a metal.", "r²SCAN can give a metal moments that are too large, or that the real one lacks, and can choose the wrong order."], "caution": "Some of these results are doubtful; see the notes after them.", "values": {"mean_surface_energy_J_per_m2": 1.24, "work_function_eV": [5.25, 4.41], "mean_tensile_surface_stress_averaged_over_directions_N_per_m": -0.7, "outer_atoms_move_out_from_slab_middle_A": [{"O": -0.08, "Fe": -0.24}, {"Fe": {"least": -0.31, "greatest": -0.12}, "O": 0.05}], "moment_within_spheres_of_topmost_atoms_μB": [{"Fe": 3.3}, {"Fe": 3.13}], "their_moment_within_spheres_in_the_crystal_μB": [{"Fe": 3.62}, {"Fe": 3.58}]}, "measured": ["The measured work function is 5.2 ± 0.15 eV, on the (100) face, with a distorted surface layer of octahedral iron and oxygen, from the cutoff of photoelectron spectra, on a film (Fonin et al., Physical Review B, 2005).", "A measured value depends on the face, and on how clean and flat the surface was.", "Measured on Fe3O4 (magnetite, Fd-3m): work function 5.2 eV (approximate value)."], "structure": {"origin_choice": 2, "cell": {"a": 8.354}, "sites": [["Fe", "8a", 0.125, 0.125, 0.125], ["Fe", "16d", 0.5, 0.5, 0.5], ["O", "32e", 0.2547, 0.2547, 0.2547]], "relaxed_in": "r²SCAN", "starting_structure": "a measured one from the Crystallography Open Database", "slab": {"atoms": 56, "thickness_A": 11.8, "surface_cell": {"a": 5.91, "b": 8.35, "gamma": 90.0}}}, "ground_state": {"method": "r²SCAN", "program": "dft", "energy_above_hull_meV_per_atom": 0, "magnetic_order": "ferrimagnetic"}, "notes_on_the_results": {"notes": ["Relaxed in a learned potential, the crystal itself gains a little by distorting, which may have lowered this surface energy by up to 0.07 J/m².", "In r²SCAN+U (U = 2.5 eV on Fe) the crystal has a gap of 0.46 eV. Here it's relaxed and cut without the U, which our slabs keep only for closed shells, or for magnets with a clear gap. The slab's d or f electrons may still have settled in other orbitals than the crystal's, which isn't checked directly.", "Another cut of this face gives 1.23 J/m²."]}, "run_times": {"this_property": ["The learned potential PET-OMat, first guess at the structure, which DFT may not use (14 atoms): 9 s on 4 vCPUs (Intel Xeon).", "The learned potential PET-OMat, screening and relaxations of candidate slabs, 4 runs: from 74 s (at most 96 atoms, 1 face) to 5.2 min (at most 96 atoms, 6 faces) on 16 vCPUs (AMD EPYC), summing to 12 min.", "r²SCAN relaxation in a fixed cell, 6 runs (spin-polarised, cell with vacuum): from 2.1 min (42 atoms, 49 k-points, 8 steps) to 15 min (70 atoms, 28 k-points, 8 steps) on 16 vCPUs (AMD EPYC), summing to 40 min.", "r²SCAN single point, 10 runs (spin-polarised): from 54 s (14 atoms, 1,600 k-points) to 12 min (70 atoms, 60 k-points, cell with vacuum) on 16 vCPUs (AMD EPYC), summing to 38 min.", "Together these used 24 vCPU-hours.", "These runs were for 6 cuts of its faces together."]}}